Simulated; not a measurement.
{"formula": "NbRu2Pd", "space_group": "P4/mmm", "property": "electric field gradients and quadrupole couplings", "method": {"name": "r²SCAN", "program": "our DFT code", "known_error": "In our tests on 74 crystals, 83 quadrupole couplings of various elements lay typically 10% from the measured ones, and within 25% four times in five, though small ones can be far off."}, "notes": ["The gradients are for atoms at rest. Vzz is the tensor's principal value of largest size. A coupling is the size of eQVzz/h, for the isotope's tabulated quadrupole moment Q (Stone, IAEA, INDC(NDS)-0833, 2021).", "The gradient at Pd is what is left of large parts that cancel. In our repeats of gradients over 0.3 × 10²¹ V/m² that passed our other checks, our DFT code's and VASP's sizes differed by over a quarter at 3 of 36 sites of Pd and 12 of 55 of Pt."], "caution": "Some of these results are doubtful; see the notes after them.", "values": {"sites": {"Nb": {"Vzz_1e21_V_per_m2": -0.96, "asymmetry": 0.0, "Vzz_axis": "along c", "isotope": "93Nb", "quadrupole_coupling_size_MHz": 7.45, "highest_NQR_line_MHz": 1.24}, "Ru": {"Vzz_1e21_V_per_m2": -1.59, "asymmetry": 0.32, "isotope": "101Ru", "quadrupole_coupling_size_MHz": 17.7, "highest_NQR_line_MHz": 5.19}, "Pd": {"Vzz_1e21_V_per_m2": -1.56, "asymmetry": 0.0, "isotope": "105Pd", "quadrupole_coupling_size_MHz": 25.0, "highest_NQR_line_MHz": 7.49}}}, "structure": {"cell": {"a": 3.919, "c": 3.82}, "sites": [["Nb", "1a", 0, 0, 0], ["Ru", "2e", 0, 0.5, 0.5], ["Pd", "1c", 0.5, 0.5, 0]], "relaxed_in": "r²SCAN", "starting_structure": "a calculated one from the Alexandria database"}, "ground_state": {"method": "r²SCAN", "program": "our DFT code", "energy_above_hull_meV_per_atom": 46, "magnetic_order": "none"}, "notes_on_the_results": {"notes": ["By Löwdin's projections, Nb's d orbitals hold 4.15 electrons, and dxy + dx²−y² − (dxz + dyz)/2 − dz² is −0.03, with z along the axis of Vzz. These counts move charge from anions to cations, so they compare only between sites with like neighbours, and to about 0.03 electron. A positive imbalance makes Vzz more positive, but uneven p orbitals, which aren't counted, often outweigh it.", "At Ru and Pd, a coarser mesh of k-points may change the gradient by up to a quarter, or by 0.04 × 10²¹ V/m² where it is small."]}, "run_times": {"this_property": ["Our DFT code, r²SCAN single point with electric field gradients (4 atoms, 16,800 k-points): 18 s on 16 vCPUs (AMD EPYC).", "Our DFT code, r²SCAN single point with electric field gradients (4 atoms, 6,750 k-points): 26 s on 4 vCPUs (AMD EPYC).", "Our DFT code, r²SCAN single point (4 atoms, 3,456 k-points): 22 s on 4 vCPUs (AMD EPYC).", "Together these used 8.0 vCPU-minutes."]}}